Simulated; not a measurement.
{"formula": "Ac2O2Te", "space_group": "I4/mmm", "property": "electric field gradients and quadrupole couplings", "method": {"name": "r²SCAN", "program": "dft", "known_error": "In our tests on 74 crystals, 83 quadrupole couplings of various elements lay typically 10% from the measured ones, and within 25% four times in five, though small ones can be far off."}, "notes": ["The gradients are for atoms at rest. Vzz is the tensor's principal value of largest size. A coupling is the size of eQVzz/h, for the isotope's tabulated quadrupole moment Q (Stone, IAEA, INDC(NDS)-0833, 2021).", "Spin–orbit coupling is left out, which can move the gradients at and beside Te. In our tests it moved some heavy elements' by next to nothing, and Bi's in Bi₂Se₃ by over half.", "We haven't compared a gradient at Ac with measurement, so the known error doesn't cover it.", "The remaining notes are on the crystal's structure and ground state.", "The gap in r²SCAN is typically 20 to 30% too narrow, by our tests.", "With spin–orbit coupling a gap in r²SCAN is usually too narrow, so it needn't be nearer the real one than the gap without."], "structure": {"cell": {"a": 4.258, "c": 13.64}, "sites": [["Ac", "4e", 0, 0, 0.3426], ["O", "4d", 0, 0.5, 0.25], ["Te", "2a", 0, 0, 0]], "relaxed_in": "r²SCAN", "starting_structure": "a calculated one from the Alexandria database"}, "values": {"sites": {"Ac": {"Vzz_1e21_V_per_m2": 22.7, "asymmetry": 0.0}, "O": {"Vzz_1e21_V_per_m2": 0.59, "asymmetry": 0.0, "Vzz_axis": "along c", "isotope": "17O", "quadrupole_coupling_size_MHz": 0.367, "highest_NQR_line_MHz": 0.11}, "Te": {"Vzz_1e21_V_per_m2": 0.58, "asymmetry": 0.0}}}, "ground_state": {"method": "r²SCAN", "program": "dft", "energy_above_hull_meV_per_atom": 0, "magnetic_order": "none"}, "notes_on_the_results": {"notes": ["By Löwdin's projections, O's p orbital along the axis of Vzz holds 1.61 electrons, and the two across it 1.61 each on average. These counts move charge from anions to cations, so they compare only between sites with like neighbours, and to about 0.03 electron. In our tests an imbalance of under 0.2 electron followed the gradient poorly."]}, "run_times": {"this_property": ["r²SCAN single point with electric field gradients (5 atoms, 288 k-points): 10 s on 4 vCPUs (Intel Xeon).", "r²SCAN single point (5 atoms, 288 k-points): 11 s on 4 vCPUs (Intel Xeon).", "Together these used 84 vCPU-seconds."]}}